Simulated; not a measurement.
{"material": "amorphous Si₀.₇Al₀.₃O₀.₇₄N₀.₇₄ on monolayer MoS₂", "family": "amorphous insulators on monolayer channels", "design": {"channel": "MoS2", "host": "Si", "guest": "Al", "share": 0.3, "nitrogen": 0.5}, "what": "one periodic stack of amorphous Si₀.₇Al₀.₃O₀.₇₄N₀.₇₄ and monolayer MoS₂, with two interfaces", "formula": "Al17Mo12H8N43O43S24Si39", "method": "A stack is periodic, with one perfect trigonal prismatic sheet of 12 formula units between the two faces of a film of the insulator. The film was melted and quenched alone by the learned potential PET-MAD, with every mass set to 25 u, and four hydrogens on each face, which extra anions balance (two H₂O in an oxide). Restraints kept it within 21 Å, the anions apart, and each hydrogen on an anion near its face. That potential, with D3's dispersion, laid the sheet on the film and set the stack's height. Then r²SCAN+rVV10 relaxed its atoms for up to about eight steps at Γ, and r²SCAN at one other k-point lined up the sheet and the film's middle by the potentials at their atoms. The insulator's edges are medians over 6 cells of the glass alone, which PET-MAD quenched and r²SCAN relaxed. They are from PBE0 with 1/ε∞ of exact exchange, in one snapshot of PET-MAD's zero-point and 300 K vibrations. The sheet is cut from the 2H crystal, as r²SCAN+rVV10 relaxes that. Its edges are the free sheet's in HSE06, each moved as spin–orbit coupling moves r²SCAN's. The code is our DFT code, but for the crystal, the spin–orbit shifts and the glass's ε∞, which are VASP's. VASP is version 6.6.1, in our patched build r9 for the channel, and its unpatched build for the permittivity. Stacks and cells of the glass are tested by their structures, with limits of our own, and those that fail are left out of the means. A stack fails if its film flew apart in the melt, if its film is polarised, if it holds a molecule of N₂, or if it partly crystallised. A cell of the glass fails for either of the last two reasons, and also counts as partly crystallised if neighbouring cations' bond-order vectors q₆ overlap by over 0.5 on average. One with a bond between two anions is also run in r²SCAN on 2×2×2 k-points, and fails unless it has a gap of at least 0.5 eV there. Any that fail several tests are counted under only one. The method's own check against measurements was made without these tests. A film counts as polarised if its ions' formal charges, such as −2 for O, add up to a dipole of over 15 e Å, or if its potential varies by over 1 eV with depth. That potential is r²SCAN's at the atoms, less the bulk glass's, averaged over each of six layers 3 Å deep, and without the part that the two surfaces share in the median of this design's films.", "check_against_measurements": {"summary": "This method failed its check, against 20 barriers for holes by photoemission on MoS₂ and WS₂ of one or more layers. A change of insulator was 1.31 eV off (root mean square), where 0.5 was allowed and predicting no change gives 1.28. The values were 1.0 eV off, and the worst, one each of TiO₂ and ZnO, 2.5 eV. Three changes of channel on silica were 0.95 eV off, against 0.57. Six conduction edges by internal photoemission were from 0.4 eV too low to 1.4 eV too high. These figures are from before hydrogen was tethered to the anions in the melt. The channel's gap, which the barrier for electrons subtracts, is unchecked, as are the density, the permittivity and the bonds.", "properties": {}}, "caveats": ["A stack has a gap if r²SCAN gives it over 0.3 eV at its one k-point. The others are averaged in, and the mean is unsound if they are the majority.", "By our own rule, a cell is partly crystallised if its cations' strongest Bragg peak is over half a perfect crystal's. Glassy ones have 0.15 to 0.4 of it, and some lie between.", "The hybrid's gaps of these glasses can miss those of real films by about 2 eV either way. Silica's is 9.9 eV against a measured 8.9 (Afanas'ev and Stesmans, 2000).", "The quick quench leaves defects in some films, such as molecules of water, or silicon with under four anions."], "caution": "Some of these results are doubtful; see the notes after them.", "against_photoemission": "This very pair wasn't compared. In the check's SiO₂ on monolayer MoS₂, the insulator's conduction edge over the channel's valence edge is 1.41 eV above one group's measured value. In the check's SiO₂ on multilayer MoS₂, the insulator's conduction edge over the channel's valence edge is 0.97 eV above one group's measured value. Nitrogen moves the valence edge, and this design may miss by another amount.", "this_stack": {"electron_barrier_ev": 2.659, "hole_barrier_ev": 1.216, "r2scan_gap_at_one_k_point_ev": 1.314}, "mean_of_all_stacks": {"electron_barrier_ev": 2.724, "hole_barrier_ev": 1.15, "percent_with_a_gap": 83.333}, "stacks_in_the_mean": "6 of 16", "partly_crystallised": false, "strongest_bragg_peak_of_the_cations": 0.193, "closest_pair_across_without_hydrogen": {"atoms": "S–Al", "angstrom": 2.63}, "hydrogens_on_no_anion": 0, "oxygens_with_two_or_more_hydrogens": 0, "silicons_with_under_four_anions": 2, "quench_ps": 14.4, "structure_from_learned_potential": {"lattice_angstrom": [[11.0, 0.0, 0.0], [-5.5, 9.526, 0.0], [0.0, 0.0, 27.584]], "sites_fractional": [["Mo", 0.1349, 0.6367, 0.0535], ["S", 0.8029, 0.3034, 0.9973], ["S", 0.8012, 0.3065, 0.11], ["Mo", 0.3022, 0.9708, 0.0538], ["S", 0.9695, 0.6378, 0.9968], ["S", 0.9684, 0.6371, 0.1097], ["Mo", 0.134, 0.136, 0.0546], ["S", 0.8018, 0.804, 0.9971], ["S", 0.8006, 0.8011, 0.1091], ["Mo", 0.3013, 0.4699, 0.054], ["S", 0.9685, 0.1374, 0.9985], ["S", 0.9648, 0.1348, 0.1112], ["Mo", 0.4671, 0.802, 0.0536], ["S", 0.1341, 0.4691, 0.9978], ["S", 0.1353, 0.4715, 0.1105], ["Mo", 0.4684, 0.3033, 0.0532], ["S", 0.1354, 0.9717, 0.9976], ["S", 0.135, 0.9695, 0.1104], ["Mo", 0.634, 0.6357, 0.0531], ["S", 0.2998, 0.3023, 0.9976], ["S", 0.3019, 0.303, 0.1098], ["Mo", 0.8003, 0.9692, 0.054], ["S", 0.4672, 0.6357, 0.9972], ["S", 0.469, 0.6369, 0.11], ["Mo", 0.6353, 0.1381, 0.0541], ["S", 0.3015, 0.8038, 0.9972], ["S", 0.3009, 0.8029, 0.1097], ["Mo", 0.8021, 0.4706, 0.053], ["S", 0.4688, 0.1368, 0.9973], ["S", 0.4688, 0.1387, 0.1099], ["Mo", 0.969, 0.8038, 0.0534], ["S", 0.6348, 0.4698, 0.9967], ["S", 0.6353, 0.4702, 0.1095], ["Mo", 0.9672, 0.3036, 0.0548], ["S", 0.6335, 0.9697, 0.9984], ["S", 0.6328, 0.9689, 0.1098], ["Si", 0.1542, 0.7809, 0.7551], ["N", 0.2443, 0.8598, 0.4023], ["O", 0.281, 0.5545, 0.5237], ["Si", 0.4152, 0.89, 0.4096], ["O", 0.0376, 0.215, 0.2279], ["O", 0.0282, 0.8755, 0.4465], ["N", 0.0172, 0.3828, 0.6297], ["N", 0.9837, 0.0568, 0.5035], ["O", 0.5111, 0.0517, 0.4394], ["Al", 0.4344, 0.9368, 0.4965], ["Al", 0.8657, 0.0958, 0.2142], ["Si", 0.7109, 0.4871, 0.4318], ["N", 0.6339, 0.0325, 0.7316], ["Si", 0.5102, 0.9353, 0.7789], ["Si", 0.0791, 0.0146, 0.7612], ["Si", 0.029, 0.3909, 0.4695], ["Si", 0.9093, 0.2314, 0.3824], ["Si", 0.1912, 0.2755, 0.2485], ["Al", 0.7079, 0.7954, 0.2821], ["N", 0.7852, 0.0564, 0.8916], ["Si", 0.8437, 0.7642, 0.559], ["N", 0.109, 0.1991, 0.5785], ["N", 0.2131, 0.1758, 0.7714], ["O", 0.5269, 0.6201, 0.6823], ["O", 0.0575, 0.8473, 0.2678], ["Si", 0.1369, 0.7745, 0.5596], ["O", 0.7548, 0.5695, 0.6721], ["Al", 0.0444, 0.0182, 0.5623], ["O", 0.4322, 0.4279, 0.7472], ["N", 0.7382, 0.1476, 0.3675], ["O", 0.3896, 0.4004, 0.5577], ["O", 0.9885, 0.6359, 0.3555], ["O", 0.0208, 0.3695, 0.3514], ["Si", 0.8901, 0.2807, 0.6707], ["Si", 0.1667, 0.9937, 0.2962], ["N", 0.0531, 0.9314, 0.3514], ["Al", 0.6188, 0.5608, 0.3405], ["Si", 0.9178, 0.9192, 0.4682], ["N", 0.3289, 0.8568, 0.7673], ["O", 0.5677, 0.2447, 0.2485], ["O", 0.2502, 0.36, 0.3832], ["N", 0.3357, 0.0244, 0.3052], ["N", 0.9189, 0.9852, 0.7516], ["O", 0.0783, 0.6084, 0.5648], ["O", 0.1626, 0.8116, 0.6941], ["Al", 0.6687, 0.1998, 0.4173], ["Al", 0.961, 0.7474, 0.3194], ["Si", 0.0939, 0.4491, 0.754], ["N", 0.907, 0.1222, 0.663], ["N", 0.9902, 0.1383, 0.3917], ["O", 0.5059, 0.0301, 0.5479], ["N", 0.5016, 0.873, 0.3605], ["N", 0.2559, 0.5376, 0.7245], ["Si", 0.8766, 0.016, 0.8499], ["N", 0.6616, 0.59, 0.4046], ["Al", 0.8419, 0.1076, 0.7433], ["Si", 0.6555, 0.0016, 0.3341], ["O", 0.8225, 0.1073, 0.8092], ["N", 0.9503, 0.3065, 0.7294], ["N", 0.0692, 0.5959, 0.7655], ["N", 0.461, 0.0409, 0.6508], ["Si", 0.4172, 0.4837, 0.2776], ["Si", 0.1508, 0.95, 0.4049], ["Si", 0.8597, 0.8242, 0.7837], ["N", 0.6421, 0.9246, 0.6337], ["N", 0.343, 0.412, 0.2223], ["Al", 0.1026, 0.2656, 0.6385], ["Si", 0.3996, 0.9414, 0.2717], ["N", 0.131, 0.3107, 0.4679], ["Si", 0.4036, 0.7246, 0.3254], ["O", 0.7359, 0.2676, 0.668], ["Si", 0.9745, 0.4384, 0.5785], ["Al", 0.2638, 0.6672, 0.4857], ["N", 0.8056, 0.8937, 0.2227], ["O", 0.2213, 0.1208, 0.4196], ["O", 0.7445, 0.2763, 0.8605], ["Al", 0.3638, 0.7179, 0.7406], ["O", 0.7893, 0.8215, 0.6715], ["O", 0.3535, 0.1406, 0.5756], ["Si", 0.3385, 0.2652, 0.7271], ["O", 0.2361, 0.4123, 0.2937], ["N", 0.5107, 0.6582, 0.2999], ["Al", 0.8977, 0.9637, 0.3666], ["O", 0.5151, 0.7887, 0.7761], ["Al", 0.5588, 0.2302, 0.6717], ["Si", 0.4233, 0.5546, 0.538], ["O", 0.8833, 0.3, 0.4344], ["Si", 0.7399, 0.471, 0.533], ["O", 0.5763, 0.3404, 0.5281], ["Si", 0.4646, 0.312, 0.5727], ["N", 0.4364, 0.9921, 0.2124], ["Si", 0.7226, 0.4883, 0.6198], ["O", 0.7432, 0.686, 0.7532], ["Si", 0.7025, 0.6703, 0.6966], ["N", 0.7683, 0.9445, 0.3211], ["O", 0.4868, 0.6619, 0.5827], ["O", 0.8573, 0.9091, 0.5883], ["O", 0.11, 0.5568, 0.4479], ["O", 0.1292, 0.3757, 0.8012], ["O", 0.7985, 0.7837, 0.5018], ["N", 0.5558, 0.3516, 0.6256], ["O", 0.0478, 0.13, 0.8487], ["Al", 0.424, 0.2208, 0.2846], ["O", 0.7981, 0.8768, 0.4241], ["N", 0.7485, 0.1527, 0.2038], ["O", 0.3453, 0.7759, 0.2793], ["O", 0.5799, 0.0278, 0.2852], ["N", 0.4934, 0.4064, 0.3074], ["O", 0.3082, 0.3437, 0.8541], ["N", 0.8111, 0.5249, 0.479], ["O", 0.7765, 0.6892, 0.3075], ["N", 0.815, 0.4316, 0.5824], ["O", 0.558, 0.0252, 0.8292], ["Al", 0.5062, 0.7387, 0.6365], ["N", 0.8292, 0.8512, 0.8396], ["Si", 0.7161, 0.1194, 0.8504], ["N", 0.0484, 0.8513, 0.7732], ["O", 0.4413, 0.2051, 0.7183], ["Al", 0.6584, 0.7045, 0.4529], ["Si", 0.1724, 0.2625, 0.8193], ["Si", 0.2994, 0.864, 0.6608], ["Si", 0.4053, 0.0288, 0.5904], ["Si", 0.3614, 0.4788, 0.7055], ["Si", 0.0557, 0.2296, 0.524], ["O", 0.5257, 0.602, 0.4916], ["N", 0.2246, 0.1579, 0.2733], ["Al", 0.1346, 0.6621, 0.3872], ["Si", 0.1527, 0.2256, 0.4185], ["Si", 0.1905, 0.4378, 0.3491], ["N", 0.265, 0.3166, 0.6783], ["N", 0.2606, 0.6108, 0.358], ["Si", 0.563, 0.9704, 0.6764], ["O", 0.6435, 0.3374, 0.4068], ["N", 0.0227, 0.8364, 0.5583], ["N", 0.2612, 0.8684, 0.6018], ["O", 0.2429, 0.8127, 0.511], ["Si", 0.8061, 0.9574, 0.6401], ["N", 0.4052, 0.7958, 0.6764], ["N", 0.7289, 0.5986, 0.5727], ["N", 0.9817, 0.3437, 0.5284], ["Si", 0.6045, 0.1298, 0.2274], ["N", 0.4258, 0.7975, 0.4573], ["H", 0.7629, 0.8454, 0.1903], ["H", 0.3944, 0.3957, 0.1949], ["H", 0.4318, 0.9174, 0.1897], ["H", 0.8951, 0.8858, 0.2249], ["H", 0.9699, 0.5612, 0.7776], ["H", 0.681, 0.2995, 0.8446], ["H", 0.3218, 0.2868, 0.8775], ["H", 0.7485, 0.0118, 0.924]]}, "structure_after_r2scan": {"lattice_angstrom": [[11.0, 0.0, 0.0], [-5.5, 9.526, 0.0], [0.0, 0.0, 27.584]], "sites_fractional": [["Mo", 0.0796, 0.6062, 0.0549], ["S", 0.7482, 0.273, 0.9981], ["S", 0.7448, 0.2756, 0.1114], ["Mo", 0.2468, 0.9399, 0.0548], ["S", 0.9143, 0.6072, 0.9977], ["S", 0.9123, 0.6061, 0.1111], ["Mo", 0.0806, 0.1055, 0.0559], ["S", 0.7469, 0.7743, 0.9978], ["S", 0.7445, 0.7695, 0.1103], ["Mo", 0.2455, 0.4393, 0.055], ["S", 0.9147, 0.1077, 0.0003], ["S", 0.9129, 0.1048, 0.1133], ["Mo", 0.4128, 0.7728, 0.0544], ["S", 0.0778, 0.4381, 0.9987], ["S", 0.0805, 0.4412, 0.1123], ["Mo", 0.4131, 0.2733, 0.054], ["S", 0.0805, 0.9409, 0.9982], ["S", 0.0801, 0.9379, 0.112], ["Mo", 0.5783, 0.6057, 0.0538], ["S", 0.2444, 0.2719, 0.9982], ["S", 0.248, 0.2733, 0.1114], ["Mo", 0.7459, 0.9393, 0.0555], ["S", 0.4108, 0.6053, 0.9976], ["S", 0.4133, 0.6067, 0.111], ["Mo", 0.5805, 0.1077, 0.0548], ["S", 0.2459, 0.7728, 0.9981], ["S", 0.2468, 0.7731, 0.1113], ["Mo", 0.7464, 0.4401, 0.0538], ["S", 0.4133, 0.1062, 0.9978], ["S", 0.4134, 0.1084, 0.1109], ["Mo", 0.9138, 0.7733, 0.0544], ["S", 0.5793, 0.4396, 0.9971], ["S", 0.5795, 0.44, 0.1105], ["Mo", 0.9123, 0.2737, 0.0564], ["S", 0.5805, 0.9402, 0.9984], ["S", 0.579, 0.9397, 0.1112], ["Si", 0.1677, 0.7908, 0.756], ["N", 0.2589, 0.8693, 0.4014], ["O", 0.2956, 0.5627, 0.5231], ["Si", 0.4297, 0.8995, 0.4092], ["O", 0.0519, 0.2194, 0.2236], ["O", 0.042, 0.8822, 0.4459], ["N", 0.0299, 0.3912, 0.6299], ["N", 0.9996, 0.0646, 0.5035], ["O", 0.5281, 0.0619, 0.4389], ["Al", 0.4487, 0.9461, 0.4961], ["Al", 0.8795, 0.0997, 0.2079], ["Si", 0.7251, 0.4945, 0.4312], ["N", 0.6469, 0.0407, 0.7318], ["Si", 0.5239, 0.9448, 0.779], ["Si", 0.0929, 0.0241, 0.7621], ["Si", 0.0423, 0.3988, 0.4693], ["Si", 0.9227, 0.2383, 0.3815], ["Si", 0.2036, 0.2814, 0.2465], ["Al", 0.7222, 0.8022, 0.2815], ["N", 0.7907, 0.0555, 0.8922], ["Si", 0.8576, 0.7721, 0.5595], ["N", 0.1206, 0.2069, 0.5788], ["N", 0.2262, 0.1856, 0.7726], ["O", 0.5396, 0.628, 0.6832], ["O", 0.0717, 0.8542, 0.2674], ["Si", 0.1504, 0.7819, 0.5596], ["O", 0.7673, 0.5768, 0.6722], ["Al", 0.0577, 0.0261, 0.5627], ["O", 0.4464, 0.4361, 0.7474], ["N", 0.7518, 0.1547, 0.3668], ["O", 0.4024, 0.4063, 0.5564], ["O", 0.0021, 0.6437, 0.3555], ["O", 0.0332, 0.3759, 0.3502], ["Si", 0.9029, 0.2907, 0.6712], ["Si", 0.1794, 0.0013, 0.2957], ["N", 0.0668, 0.9394, 0.3508], ["Al", 0.6335, 0.5654, 0.3401], ["Si", 0.9329, 0.9266, 0.4685], ["N", 0.342, 0.8641, 0.7686], ["O", 0.5769, 0.2471, 0.246], ["O", 0.2628, 0.367, 0.3817], ["N", 0.3485, 0.0323, 0.3046], ["N", 0.9327, 0.9946, 0.7522], ["O", 0.0921, 0.6155, 0.5639], ["O", 0.1781, 0.8248, 0.6949], ["Al", 0.687, 0.2101, 0.4173], ["Al", 0.9749, 0.7543, 0.319], ["Si", 0.1058, 0.458, 0.7548], ["N", 0.918, 0.1301, 0.6643], ["N", 0.0036, 0.1457, 0.3908], ["O", 0.5197, 0.0364, 0.548], ["N", 0.5138, 0.8809, 0.3595], ["N", 0.2692, 0.5458, 0.7259], ["Si", 0.8877, 0.0223, 0.8498], ["N", 0.6747, 0.5971, 0.4044], ["Al", 0.855, 0.116, 0.7429], ["Si", 0.669, 0.0085, 0.3334], ["O", 0.8348, 0.1154, 0.8098], ["N", 0.9624, 0.3166, 0.7298], ["N", 0.0818, 0.6057, 0.7657], ["N", 0.4741, 0.0484, 0.6507], ["Si", 0.4301, 0.4902, 0.277], ["Si", 0.1647, 0.958, 0.4044], ["Si", 0.8735, 0.8324, 0.784], ["N", 0.6543, 0.9323, 0.6334], ["N", 0.3577, 0.418, 0.2213], ["Al", 0.1146, 0.2737, 0.6389], ["Si", 0.4106, 0.9469, 0.2718], ["N", 0.1427, 0.317, 0.4672], ["Si", 0.4163, 0.7312, 0.3248], ["O", 0.7484, 0.2774, 0.6681], ["Si", 0.9872, 0.4458, 0.5784], ["Al", 0.2769, 0.6757, 0.486], ["N", 0.8198, 0.8982, 0.2215], ["O", 0.2347, 0.1289, 0.419], ["O", 0.7605, 0.282, 0.8648], ["Al", 0.3774, 0.7261, 0.7419], ["O", 0.8008, 0.8292, 0.6717], ["O", 0.367, 0.1469, 0.5747], ["Si", 0.3505, 0.2733, 0.7276], ["O", 0.248, 0.4188, 0.2921], ["N", 0.5234, 0.6652, 0.299], ["Al", 0.9101, 0.9702, 0.3666], ["O", 0.5293, 0.7982, 0.7772], ["Al", 0.5708, 0.2379, 0.6717], ["Si", 0.4371, 0.5621, 0.5381], ["O", 0.8966, 0.3072, 0.4337], ["Si", 0.7535, 0.4791, 0.5328], ["O", 0.5901, 0.3485, 0.5276], ["Si", 0.4778, 0.3187, 0.5722], ["N", 0.447, 0.9929, 0.212], ["Si", 0.7352, 0.4952, 0.6199], ["O", 0.7574, 0.6943, 0.7534], ["Si", 0.7154, 0.6781, 0.6969], ["N", 0.7806, 0.95, 0.3208], ["O", 0.4976, 0.6658, 0.5838], ["O", 0.8718, 0.9178, 0.5889], ["O", 0.1234, 0.5649, 0.4476], ["O", 0.1378, 0.3832, 0.8025], ["O", 0.8139, 0.7916, 0.502], ["N", 0.5682, 0.3584, 0.6252], ["O", 0.0584, 0.1383, 0.8497], ["Al", 0.437, 0.2279, 0.2831], ["O", 0.8123, 0.8844, 0.4243], ["N", 0.7577, 0.1533, 0.2017], ["O", 0.357, 0.7817, 0.2789], ["O", 0.5929, 0.0355, 0.2845], ["N", 0.5075, 0.413, 0.3061], ["O", 0.3184, 0.3558, 0.8549], ["N", 0.8248, 0.5308, 0.4786], ["O", 0.7902, 0.696, 0.3073], ["N", 0.8287, 0.4402, 0.5821], ["O", 0.5709, 0.0363, 0.8291], ["Al", 0.5188, 0.7461, 0.6371], ["N", 0.8418, 0.8574, 0.8401], ["Si", 0.7282, 0.1256, 0.8511], ["N", 0.0616, 0.8608, 0.7743], ["O", 0.4511, 0.2107, 0.7181], ["Al", 0.6744, 0.7119, 0.4533], ["Si", 0.1829, 0.2714, 0.8201], ["Si", 0.3128, 0.8715, 0.6611], ["Si", 0.4184, 0.0352, 0.5903], ["Si", 0.3739, 0.4868, 0.7062], ["Si", 0.0692, 0.2371, 0.5239], ["O", 0.5414, 0.6119, 0.492], ["N", 0.237, 0.1646, 0.2721], ["Al", 0.1485, 0.6702, 0.3871], ["Si", 0.1659, 0.2335, 0.4177], ["Si", 0.2028, 0.4449, 0.3479], ["N", 0.2763, 0.3243, 0.6793], ["N", 0.2732, 0.6176, 0.3573], ["Si", 0.576, 0.9782, 0.6765], ["O", 0.6637, 0.348, 0.4042], ["N", 0.0366, 0.8446, 0.5585], ["N", 0.2744, 0.8744, 0.602], ["O", 0.2569, 0.8221, 0.511], ["Si", 0.8182, 0.9659, 0.6405], ["N", 0.4183, 0.8035, 0.6773], ["N", 0.7427, 0.6066, 0.5726], ["N", 0.9961, 0.352, 0.5281], ["Si", 0.6155, 0.1316, 0.2266], ["N", 0.4376, 0.8065, 0.4568], ["H", 0.7731, 0.8443, 0.1903], ["H", 0.412, 0.402, 0.1949], ["H", 0.4402, 0.9153, 0.1904], ["H", 0.9094, 0.8903, 0.2236], ["H", 0.9804, 0.5703, 0.7756], ["H", 0.7103, 0.3184, 0.8472], ["H", 0.3628, 0.3054, 0.8665], ["H", 0.7379, 0.9904, 0.9198]]}, "definitions": "The barrier for holes is the channel's valence edge less the insulator's, and that for electrons is the insulator's conduction edge less the channel's. By our own rule, the glass's valence edge passes over one filled level for every 20 anions, which in oxides usually puts it 0.2 to 0.7 eV under the highest, and with nitrogen can put it further. Its conduction edge passes over up to as many empty levels that are spread over fewer than ten atoms.", "notes_on_the_results": {"caveats": ["The barriers rest on the dipoles of the film's faces, which the potential and the assumed amount of hydrogen set, and the standard errors leave that out. The potential feels no long-range field, and nothing keeps a film unpolarised. So a stack's barriers are for the film's middle, between faces whose own can differ by up to 1 eV in the stacks that count. An insulator that is grown on a sheet may meet it quite differently, and its screening of the sheet's gap isn't included."]}, "run_times": ["r²SCAN and HSE06 on the channel in our DFT code, 2 runs (3 to 12 atoms): 8 to 30 s each on 16 vCPUs (AMD EPYC, Intel Xeon).", "melt, quench and vibrations of the glass with PET-MAD, 6 runs (124 atoms): 2,562 to 3,800 s each on 4 vCPUs (AMD EPYC).", "r²SCAN relaxation of the glass in our DFT code, 6 runs (124 atoms): 82 to 322 s each on 16 vCPUs (AMD EPYC, Intel Xeon).", "levels of the glass in our DFT code, once with HSE06 and twice with dielectric-dependent PBE0, 6 runs (124 atoms): 240 to 288 s each on 16 vCPUs (AMD EPYC).", "melt and quench of the film with PET-MAD, 16 runs (150 atoms): 2,241 to 3,450 s each on 4 vCPUs (AMD EPYC).", "relaxation of the sheet on the film with PET-MAD and D3, 16 runs (186 atoms): 435 to 943 s each on 4 vCPUs (AMD EPYC).", "r²SCAN+rVV10 relaxation of the stack in our DFT code, 16 runs (186 atoms): 49 to 140 s each on 16 vCPUs (AMD EPYC, Intel Xeon)."]}